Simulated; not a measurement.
{"formula": "Cs2TiCl6", "space_group": "Fm-3m", "property": "Seebeck coefficient against doping and temperature", "of": {"carriers": "holes"}, "method": {"name": "Boltzmann equation at a constant relaxation time, on r²SCAN's bands with spin–orbit coupling and without rVV10", "program": "The DFT code and BoltzTraP2 26.3.1", "known_error": "In our only tests with gaps over 1 eV in r²SCAN, on three oxides and TiCoSb, whose gaps reach 2.2 eV, it fell short of all 14 measured coefficients, typically by a third."}, "notes": ["BoltzTraP2 interpolated the bands from 32 k-points that symmetry leaves distinct, and misses further points near the edges by about 1 meV.", "Each mass is that of one parabolic band with as many holes and the same conductivity or Seebeck coefficient.", "While one sign of carrier conducts, the coefficient depends on how the relaxation time changes with energy, and not on its length. The second set of values has scattering in proportion to the density of states, which in doped crystals missed measurements by more, nearly always falling short, and sometimes had the wrong sign.", "Doping only moves the Fermi level in the static crystal's bands, which is crude at 10²¹ per cm³. Phonon drag and polarons are left out, and whether the crystal can be so doped or so heated isn't calculated.", "The remaining notes are on the crystal's structure and ground state.", "The gap of a halide in r²SCAN+rVV10 is typically 25 to 35% too narrow, by our tests."], "caution": "Some of these results are doubtful; see the notes after them.", "values": {"net_doping_per_cm3": [1e+18, 1e+19, 1e+20, 1e+21], "seebeck_coefficient_microvolt_per_K": {"300 K": [742, 544, 347, 158], "600 K": [806, 608, 410, 212], "900 K": [843, 645, 446, 249]}, "seebeck_coefficient_with_scattering_by_density_of_states_microvolt_per_K": {"300 K": [678, 480, 289, 129], "600 K": [768, 570, 372, 180], "900 K": [810, 611, 413, 216]}, "conductivity_over_relaxation_time_1e18_per_ohm_m_s": {"300 K": [0.011, 0.11, 1.1, 10], "600 K": [0.0089, 0.089, 0.88, 8.4], "900 K": [0.0071, 0.071, 0.71, 6.8]}, "fermi_level_below_the_valence_band_top_eV": {"300 K": [-0.15, -0.09, -0.03, 0.04], "600 K": [-0.37, -0.25, -0.13, 0.0], "900 K": [-0.6, -0.43, -0.25, -0.06]}, "conductivity_mass_in_electron_masses": {"300 K": [2.6, 2.6, 2.7, 2.8], "600 K": [3.2, 3.2, 3.2, 3.3], "900 K": [4.0, 4.0, 4.0, 4.2]}, "seebeck_mass_in_electron_masses": {"300 K": [6.9, 6.9, 6.9, 6.6], "600 K": [5.6, 5.6, 5.6, 5.3], "900 K": [5.0, 5.0, 5.0, 4.8]}, "highest_power_factor_over_relaxation_time_1e10_W_per_m_K2_s": {"300 K": 26, "600 K": 38, "900 K": 42}, "doping_at_that_power_factor_per_cm3": {"300 K": 9e+20, "600 K": 1e+21, "900 K": 1e+21}, "seebeck_coefficient_at_that_power_factor_microvolt_per_K": {"300 K": 164, "600 K": 212, "900 K": 249}, "gap_of_these_bands_eV": 2.51}, "structure": {"cell": {"a": 10.149}, "sites": [["Cs", "8c", 0.25, 0.25, 0.25], ["Ti", "4a", 0, 0, 0], ["Cl", "24e", 0.2318, 0, 0]], "relaxed_in": "r²SCAN+rVV10", "starting_structure": "a measured one from the Crystallography Open Database"}, "ground_state": {"method": "r²SCAN+rVV10", "program": "dft", "energy_above_hull_meV_per_atom": 0, "magnetic_order": "none"}, "notes_on_the_results": {"notes": ["The bands have a gap of 2.51 eV, against a gap of 2.53 eV without spin–orbit coupling.", "Within 0.3 eV of their top, the valence bands have maxima at Γ (one valley, shared by 2 bands), at Γ (one valley, 0.07 eV lower) and at Γ (one valley, shared by 2 bands, 0.16 eV lower).", "The highest power factor is sought among the dopings of 10¹⁷ to 10²¹ per cm³ that give the coefficient the carriers' own sign, and leave the Fermi level within 0.5 eV of the gap. At 600 and 900 K it is still rising at one of those limits."]}, "run_times": {"this_property": ["r²SCAN single point, 2 runs (9 atoms): 5 s (4×4×4 k-mesh) and 7 s (6×6×6 k-mesh) on 4 vCPUs (AMD EPYC).", "r²SCAN single point with band energies, 2 runs (9 atoms, 4×4×4 k-mesh): 5 s (bands at 5 k-points) and 8 s (bands at 20 k-points) on 4 vCPUs (AMD EPYC).", "r²SCAN+SOC single point with band energies, 2 runs (9 atoms, 4×4×4 k-mesh): 8 s (bands at 16 k-points) and 17 s (bands at 44 k-points) on 16 vCPUs (Intel Xeon).", "BoltzTraP2, band interpolation and Boltzmann transport (9 atoms, 12 bands, 32 irreducible k-points): 5 s on 4 vCPUs (AMD EPYC).", "BoltzTraP2, band interpolation and search for valleys (9 atoms, 12 bands, 32 irreducible k-points): 2 s on 4 vCPUs (AMD EPYC).", "Together these used 8.8 vCPU-minutes."]}}